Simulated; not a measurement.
{"formula": "Sr3In4Ge2", "space_group": "C2/m", "property": "optical response and colour of a metal", "method": {"name": "r²SCAN", "program": "dft", "known_error": "In our tests on 21 metals, its reflectance near 633 nm missed the measured one by 4 percentage points in the median, but by 19 to 28 in copper, TiN and AuAl₂, and in an earlier test by 38 in VN."}, "notes": ["The spectrum is that of independent particles, without local fields or spin–orbit coupling. The free electrons' damping isn't calculated, but taken as 0.1 eV. The transitions between bands are smeared by 0.1 eV, and their lifetimes, which would smooth peaks and dips, are left out.", "A reflectance is a flat surface's at normal incidence, and the colour is that of its mirror reflection in daylight. They and ε are means over polarisations. The film is free-standing and has that mean ε, and the sunlight is AM1.5G. The sphere is far smaller than the wavelength, and a value for a range is a mean over photon energy.", "The lowest plasmon is taken as the first energy at which ε₁ rises through zero with an ε₂ under 2, or under 5 if that zero is sharp. The strongest peak of energy loss can lie far higher. Over 8 eV ε₁ often grazes zero, so the plasmon can be many eV wide, and another zero could have counted. Its energy hasn't been tested against measurement."], "values": {"unscreened_plasma_energy_of_free_electrons_eV": 1.8, "least_unscreened_plasma_energy_over_polarisations_eV": 1.15, "polarisation_of_plasmon_and_onset": "in the direction in which the crystal conducts best", "lowest_plasmon_eV": 11.54, "interband_onset_eV": null, "reflectance_percent": {"450 nm": 61, "550 nm": 57, "633 nm": 57, "650 nm": 57}, "permittivity_at_633_nm": {"ε1": 9.7, "ε2": 30}, "interband_ε2": {"0.5 eV": 14, "0.75 eV": 12, "1 eV": 12, "1.25 eV": 14, "1.5 eV": 21, "2 eV": 29, "3 eV": 16, "5 eV": 4.4}, "colour_CIELAB": {"L*": 80, "a*": 0, "b*": -3, "C*": 3}, "sunlight_absorbed_by_an_opaque_piece_percent": 47, "daylight_through_a_10_nm_film_percent": 15, "width_of_hyperbolic_range_eV": 0.0, "absorption_of_a_small_sphere_in_water_um2_per_um3": {"400 to 700 nm": 11, "700 to 1350 nm": 2.5}, "mean_interband_ε2_from_800_to_2500_nm": 14}, "structure": {"cell": {"a": 12.226, "b": 4.642, "c": 9.458, "beta": 106.85}, "sites": [["Sr", "2a", 0, 0, 0], ["Sr", "4i", 0.3126, 0, 0.3617], ["In", "4i", 0.007, 0, 0.3431], ["In", "4i", 0.2475, 0, 0.9106], ["Ge", "4i", 0.3826, 0, 0.7167]], "relaxed_in": "r²SCAN", "starting_structure": "a calculated one from the Alexandria database"}, "ground_state": {"method": "r²SCAN", "program": "dft", "energy_above_hull_meV_per_atom": 37, "magnetic_order": "none"}, "notes_on_the_results": {"notes": ["The free electrons' plasma energy is 1.80 eV (2.1 at 34° from c, 2.0 along b and 1.1 at 51° from a). The plasmon is given for light polarised in the direction in which the crystal conducts best. That polarisation's ε₁ first rises through zero at 0.48 eV, but with an ε₂ of 24 that is too damped to count as a plasmon. The lowest zero that is sharp, or has little loss, is the plasmon at 11.54 eV.", "Up to 8 eV, the mean ε₂ of the transitions between bands has a local peak of 31 at 1.9 eV. For light polarised in the direction in which the crystal conducts best, the ε₂ of the transitions between bands is already over 1 at 0.3 eV, the lowest energy that is looked at, so no onset is given. A clear window, in which it stays under 1 just above the plasmon, is looked for only where the plasmon lies under 5 eV.", "At 633 nm, depending on the polarisation, the reflectance runs from 55 to 60%, a contrast of 5 points.", "The absorption of a small sphere of it in water has no strong, clear peak between 0.5 and 5 eV, but rises to 102 μm² per μm³ by 5 eV. The sphere's plasmon needs ε₁ near −3.5 and a small ε₂.", "From 2.02 eV to 2.55 eV, ε₁ is negative for one polarisation and positive for another, and that is the widest of several such stretches. But to count as hyperbolic it has to be larger in size than ε₂ in both, and no such range is 0.05 eV wide. Within that stretch it comes nearest at 2.41 eV, where ε is −4.2 + 20i at 43° from a and 6.5 + 33i at 26° from c."]}, "run_times": {"this_property": ["r²SCAN single point with independent-particle optics (9 atoms, 240 k-points, 141 bands, k·p interpolation between the k-points): 2.5 min on 4 vCPUs (AMD EPYC)."]}}